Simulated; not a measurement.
{"molecule": "TiCl4(SMe2)", "what": "How tetrachloro(dimethyl sulfide)titanium ionises, takes up an electron and breaks into ions, in the gas", "formula": "C2H6Cl4STi", "ligands": {"SMe2": "dimethyl sulfide"}, "about": "Each species is calculated as one molecule in vacuum, in its lowest form found. Molecules are chosen to fill series, and some have never been made.", "series": ["The ions of MCl4(SMe2), in the gas", "The ions of Ti(SMe2)X4, in the gas", "The ions of TiCl4L (L neutral), in the gas", "Ions by the loss of Cl from MCl4(SMe2), in the gas", "Ions by the loss of X from Ti(SMe2)X4, in the gas", "Ions by the loss of Cl from TiCl4L (L neutral), in the gas", "Ions by the loss of SMe2 from MCl4(SMe2), in the gas", "Ions by the loss of SMe2 from Ti(SMe2)X4, in the gas", "Ions by the loss of L from TiCl4L (L neutral), in the gas"], "method": {"program": "PySCF 2.15.1, with density fitting. Our own code converges most of its orbitals, by direct minimisation, moves the atoms, and does some of its sums in a faster order.", "structures": "Relaxed in ωB97X-D3(BJ) and def2-TZVP (def2-SVP on C and H past 12 atoms), with core potentials beyond Kr, and with diffuse s and p functions for an anion. Differences of its forces gave the harmonic vibrations. Hirshfeld's charges and spins rest on spherical, spin-restricted Hartree–Fock atoms in their ground configurations, with fractional fillings.", "search": "A neutral's shapes, conformers and spins were searched with the learned potential OrbMol-v2, and then with DFT. Each ion was relaxed in its likely spins, first in def2-SVP, from the neutral's structure, from forms that the potential proposed and, with up to 8 atoms, from stretched and bent ones. It's the lowest form that any start reached, even if its bonds changed. Other isomers weren't searched for, and may lie lower. For TiCl4(SMe2)⁻, a low form with other bonds that the search had passed over was then tried in ωB97M-V. DFT then also relaxed TiCl3(SMe2)⁻ from the potential's forms with an S–C bond of the dimethyl sulfide broken. No neutral had such a start, so an affinity to one of those forms includes the energy of its change of bonds. Whatever its spin, such a further form is given only if, with the shared terms, it's over 0.05 eV below the first in ωB97M-V, and below it in another functional too.", "energies": "Differences of single points on those structures, with all electrons and scalar relativity (X2C), in x2c-TZVPPall with diffuse s, p and d functions (on H, x2c-TZVPall with a diffuse s). Each electronic state is the lowest found in ωB97X-D3(BJ), and the other methods start from it. Open shells are unrestricted, and so is a singlet where that was found to lower it. The main method is ωB97M-V, whose VV10 term is added after convergence, and B2GP-PLYP is a double hybrid. Each species has the spin that is lowest in ωB97M-V, unless all three other functionals put another lower. PBE0, and r²SCAN more so, tend to spread a hole or an extra electron too widely, which makes such ions too stable. An anion counts only if it holds its electron, in ωB97M-V and at its own structure, since the energy of one that doesn't depends on the basis.", "shared_terms": "Every method's value includes the same spin–orbit shift, from two-component X2C with Boettger's screening, in a split-valence basis, with 30% exact and 70% non-collinear Slater exchange, whose spin part is scaled where a transition metal's spin would otherwise change. In tests that scaling itself lowered a state by up to 0.14 eV (2% of an ionisation energy), and which states had it isn't recorded. The shift can also miss much of a degenerate level's lowering, which matters most in small radicals of heavy metals. Adiabatic values and thresholds are for 0 K, with the same unscaled zero-point energies. Vertical ones have none. An affinity is positive where the anion lies below the neutral.", "neutrals_whose_search_was_refined_in_PBE0-D3(BJ)_in_dft": ["TiCl4(SMe2)", "TiCl4", "Me2S"]}, "checks_against_measurements": ["On 24 measured vertical ionisation energies of transition metals' compounds (d⁰ and d¹⁰ halides and oxides, metallocenes and two carbonyls), ωB97M-V is off by a mean of 0.22 eV (2.3%), which passes the limit of 5% that was set beforehand, as do its trends. It had no case like this one, so this counts as unchecked.", "On 23 measured adiabatic ionisation energies of transition metals' compounds (small oxides, carbonyls, Cp compounds and three monofluorides), ωB97M-V is off by a mean of 0.22 eV (2.9%), which passes the limit of 5% that was set beforehand, as do its trends. It had no case like this one, so this counts as unchecked.", "On 36 measured adiabatic electron affinities of transition metals' compounds (mostly oxides and carbonyls, with only two halides), ωB97M-V is off by a mean of 0.20 eV (9.8%), which passes the limit of 12% that was set beforehand, as do its trends. It had no case like this one, so this counts as unchecked.", "On 14 measured vertical detachment energies (two thirds of them of metal halides' closed-shell anions), ωB97M-V is off by a mean of 0.13 eV (2.7%), but that is too few to judge. It gave no value for 1 more. Its mean signed error is -2.0%, and its largest is 0.22 eV. Its differences between related molecules are 17% off, and 5 of the 5 that are clearly not zero have the right sign. The other methods' mean errors are PBE0-D3(BJ) 11.1% on 14, r²SCAN-D4 15.0% on 14, B2GP-PLYP-D3(BJ) 5.4% on 14, CCSD(T) 1.2% on 14.", "On 16 measured thresholds of dissociative ionisation (of halomethanes, three hydrides and three carbonyls), ωB97M-V is off by a mean of 0.25 eV (2.1%), which passes the limit of 3% that was set beforehand, as do its trends. It had no case like this one, so this counts as unchecked.", "Vertical affinities and the other thresholds have no check of their own."], "check_of_the_search": "120 of these molecules, of up to 25 atoms, were drawn at random and calculated again from other starts, with twice the search. Of 63 main-group ones, 59 kept their ionisation energies and adiabatic affinity within 0.05 eV (about 0.5% of an ionisation energy), and in 1 a value changed by over 0.2 eV or only one search found the ion. Of 57 with a transition metal, 54 kept their ionisation energies and adiabatic affinity within 0.05 eV (about 0.5% of an ionisation energy), and in none a value changed by over 0.2 eV or only one search found the ion.", "check_in_a_second_code": "Psi4 1.11 repeated ωB97M-V's single points for 56 small molecules drawn at random, from its own first guess and with no search for the electronic state. Of 99 adiabatic ionisation energies and affinities, 88 agree within 0.02 eV (about 0.2% of an ionisation energy, or 1% of an affinity), and 9 differ by over 0.1 eV. In 8 of those Psi4's total energies are the higher, as they would be if it stopped in a higher state. The median difference is 0.3 meV. ", "doubts": ["For 53 smaller compounds of Ti(IV), ωB97M-V's adiabatic affinities were a median 0.24 eV (14%) above CCSD(T)'s, its covalent bond energies 0.31 eV (8%) below, and its thresholds of attachment 0.37 eV (15%) below. The double hybrid's medians were within about 0.1 eV.", "Some of these results are doubtful; see the notes after them."], "ionisation": {"vertical_ionisation_energy": {"eV": {"ωB97M-V": 9.78, "PBE0-D3(BJ)": 9.52, "r²SCAN-D4": 9.32, "B2GP-PLYP-D3(BJ)": 9.69}, "agreement": "They agree on its sign, and span 0.46 eV (5% of ωB97M-V's).", "of_which_eV": {"spin–orbit": 0.0}}, "adiabatic_ionisation_energy": {"the_ion_is": "loosely held pieces", "eV": {"ωB97M-V": 8.71, "PBE0-D3(BJ)": 8.6, "r²SCAN-D4": 8.49, "B2GP-PLYP-D3(BJ)": 8.73}, "agreement": "They agree on its sign, and span 0.24 eV (3% of ωB97M-V's).", "of_which_eV": {"zero-point": -0.06, "spin–orbit": 0.0}}, "the_ion's_relaxation_from_the_neutral's_structure_in_ωB97M-V_eV": -1.01, "the_orbital_that_is_emptied_in_ωB97M-V": {"percent_on": {"S 3p": 65, "Cl 3p": 22, "H 1s": 8}, "rms_radius_Å": 2.1, "without_that_electron_it_is_a": "doublet"}, "notes": ["TiCl4(SMe2)⁺ has 1 stretched or broken Ti–S bond (4.02 Å). Without the long bond, its pieces are TiCl4 (Hirshfeld charge +0.19) and C2H6S (Hirshfeld charge +0.81).", "A spectrum is unlikely to show the adiabatic value, since that form is so unlike the neutral, and a barrier may lie between them."]}, "attachment": {"vertical_electron_affinity": {"eV": {"ωB97M-V": 2.41, "PBE0-D3(BJ)": 2.15, "r²SCAN-D4": 1.77, "B2GP-PLYP-D3(BJ)": 1.95}, "agreement": "They agree on its sign, and span 0.64 eV (27% of ωB97M-V's).", "of_which_eV": {"spin–orbit": 0.01}}, "adiabatic_electron_affinity": {"eV": {"ωB97M-V": 2.96, "PBE0-D3(BJ)": 2.63, "r²SCAN-D4": 2.27, "B2GP-PLYP-D3(BJ)": 2.45}, "agreement": "They agree on its sign, and span 0.69 eV (23% of ωB97M-V's).", "of_which_eV": {"zero-point": 0.04, "spin–orbit": 0.0}}, "anion's_vertical_detachment_energy": {"eV": {"ωB97M-V": 3.33, "PBE0-D3(BJ)": 2.99, "r²SCAN-D4": 2.52, "B2GP-PLYP-D3(BJ)": 2.78}, "agreement": "They agree on its sign, and span 0.81 eV (24% of ωB97M-V's).", "of_which_eV": {"spin–orbit": 0.0}}, "the_ion's_relaxation_from_the_neutral's_structure_in_ωB97M-V_eV": -0.52, "the_extra_electron's_orbital_in_the_relaxed_anion_in_ωB97M-V": {"percent_on": {"Ti 3d": 76, "Cl 3p": 16, "beyond the free atoms' filled and partly filled shells": 8}, "rms_radius_Å": 1.3, "without_that_electron_it_is_a": "singlet"}}, "breaking": {"a_threshold_is": "The least energy that an electron has to bring, for two parts at rest in their lowest forms. An ion can appear later than that, since no barrier or rate of breaking is calculated, and attachment happens only at the molecule's resonances, which aren't calculated either. A negative threshold means that the step gives out energy. To break a bond into neutrals or an ion pair, an electron usually has to excite the molecule first, which can take several eV more than the energy given. Only the breaks that are listed were calculated, and another, such as one within a ligand or the loss of H2 or HX, may need less.", "breaks": [{"parts": [{"species": "TiCl3(SMe2)", "name": "trichloro(dimethyl sulfide)titanium", "spins": {"TiCl3(SMe2)": "doublet", "TiCl3(SMe2)⁺": "singlet", "TiCl3(SMe2)⁻": "singlet"}, "in_ωB97M-V_eV": {"adiabatic ionisation energy": 7.45, "adiabatic electron affinity, to TiCl3(SMe2)⁻ (rearranged)": 2.13}, "notes": ["TiCl3(SMe2)⁻ has 1 stretched or broken C–S bond (3.75 Å) and 1 new Ti–C contact at a bonding distance (2.08 Å).", "In ωB97M-V a triplet form of TiCl3(SMe2)⁻ with its dimethyl sulfide whole lies 0.36 eV higher at 0 K, and gives an affinity of 1.76 eV."]}, {"species": "Cl", "name": "chlorine atom", "spins": {"Cl": "doublet", "Cl⁺": "triplet", "Cl⁻": "singlet"}, "in_ωB97M-V_eV": {"adiabatic ionisation energy": 12.99, "adiabatic electron affinity": 3.59}}], "thresholds": [{"bond dissociation energy at 0 K": "TiCl4(SMe2) → TiCl3(SMe2) + Cl", "eV": {"ωB97M-V": 3.0, "PBE0-D3(BJ)": 3.21, "r²SCAN-D4": 3.6, "B2GP-PLYP-D3(BJ)": 3.44}, "agreement": "They agree on its sign, and span 0.60 eV (20% of ωB97M-V's).", "of_which_eV": {"zero-point": -0.07, "spin–orbit": -0.04}}, {"dissociative ionisation": "e⁻ + TiCl4(SMe2) → TiCl3(SMe2)⁺ + Cl + 2 e⁻", "eV": {"ωB97M-V": 10.45, "PBE0-D3(BJ)": 10.41, "r²SCAN-D4": 10.45, "B2GP-PLYP-D3(BJ)": 10.39}, "agreement": "They agree on its sign, and span 0.06 eV (1% of ωB97M-V's).", "of_which_eV": {"zero-point": -0.04, "spin–orbit": -0.04}, "dissociation_energy_of_TiCl4(SMe2)⁺_into_these_in_ωB97M-V_eV": 1.75}, {"dissociative ionisation": "e⁻ + TiCl4(SMe2) → TiCl3(SMe2) + Cl⁺ + 2 e⁻", "eV": {"ωB97M-V": 15.99, "PBE0-D3(BJ)": 16.18, "r²SCAN-D4": 16.63, "B2GP-PLYP-D3(BJ)": 16.32}, "agreement": "They agree on its sign, and span 0.64 eV (4% of ωB97M-V's).", "of_which_eV": {"zero-point": -0.07, "spin–orbit": -0.01}, "dissociation_energy_of_TiCl4(SMe2)⁺_into_these_in_ωB97M-V_eV": 7.28}, {"dissociative attachment": "e⁻ + TiCl4(SMe2) → TiCl3(SMe2)⁻ (rearranged) + Cl", "eV": {"ωB97M-V": 0.88, "PBE0-D3(BJ)": 1.04, "r²SCAN-D4": 1.04, "B2GP-PLYP-D3(BJ)": 0.99}, "agreement": "They agree on its sign, and span 0.16 eV (18% of ωB97M-V's).", "of_which_eV": {"zero-point": -0.16, "spin–orbit": -0.04}, "dissociation_energy_of_TiCl4(SMe2)⁻_into_these_in_ωB97M-V_eV": 3.84}, {"dissociative attachment": "e⁻ + TiCl4(SMe2) → TiCl3(SMe2) + Cl⁻", "eV": {"ωB97M-V": -0.58, "PBE0-D3(BJ)": -0.31, "r²SCAN-D4": 0.03, "B2GP-PLYP-D3(BJ)": -0.07}, "agreement": "They leave its sign open, as one is within 0.05 eV of zero, and span 0.61 eV (105% of ωB97M-V's).", "of_which_eV": {"zero-point": -0.07, "spin–orbit": 0.0}, "dissociation_energy_of_TiCl4(SMe2)⁻_into_these_in_ωB97M-V_eV": 2.38}, {"ion pair": "e⁻ + TiCl4(SMe2) → TiCl3(SMe2)⁺ + Cl⁻ + e⁻", "eV": {"ωB97M-V": 6.87, "PBE0-D3(BJ)": 6.89, "r²SCAN-D4": 6.88, "B2GP-PLYP-D3(BJ)": 6.88}, "agreement": "They agree on its sign, and span 0.02 eV (0% of ωB97M-V's).", "of_which_eV": {"zero-point": -0.04, "spin–orbit": 0.0}}]}, {"parts": [{"species": "TiCl4", "name": "titanium tetrachloride", "spins": {"TiCl4": "singlet", "TiCl4⁺": "doublet", "TiCl4⁻": "doublet"}, "in_ωB97M-V_eV": {"adiabatic ionisation energy": 11.32, "adiabatic electron affinity": 3.11}}, {"species": "Me2S", "name": "dimethyl sulfide", "spins": {"Me2S": "singlet", "Me2S⁺": "doublet"}, "in_ωB97M-V_eV": {"adiabatic ionisation energy": 8.57}, "notes": ["No form of Me2S⁻ was found that holds its electron and lies less than 1 eV above Me2S, in ωB97X-D3(BJ) and without zero-point energy."]}], "thresholds": [{"bond dissociation energy at 0 K": "TiCl4(SMe2) → TiCl4 + Me2S", "eV": {"ωB97M-V": 0.5, "PBE0-D3(BJ)": 0.57, "r²SCAN-D4": 0.52, "B2GP-PLYP-D3(BJ)": 0.6}, "agreement": "They agree on its sign, and span 0.10 eV (20% of ωB97M-V's).", "of_which_eV": {"zero-point": -0.06, "spin–orbit": 0.0}}, {"dissociative ionisation": "e⁻ + TiCl4(SMe2) → TiCl4⁺ + Me2S + 2 e⁻", "eV": {"ωB97M-V": 11.81, "PBE0-D3(BJ)": 11.72, "r²SCAN-D4": 11.63, "B2GP-PLYP-D3(BJ)": 11.89}, "agreement": "They agree on its sign, and span 0.26 eV (2% of ωB97M-V's).", "of_which_eV": {"zero-point": -0.07, "spin–orbit": 0.0}, "dissociation_energy_of_TiCl4(SMe2)⁺_into_these_in_ωB97M-V_eV": 3.1}, {"dissociative ionisation": "e⁻ + TiCl4(SMe2) → TiCl4 + Me2S⁺ + 2 e⁻", "eV": {"ωB97M-V": 9.06, "PBE0-D3(BJ)": 9.01, "r²SCAN-D4": 8.9, "B2GP-PLYP-D3(BJ)": 9.12}, "agreement": "They agree on its sign, and span 0.22 eV (2% of ωB97M-V's).", "of_which_eV": {"zero-point": -0.1, "spin–orbit": 0.0}, "dissociation_energy_of_TiCl4(SMe2)⁺_into_these_in_ωB97M-V_eV": 0.35}, {"dissociative attachment": "e⁻ + TiCl4(SMe2) → TiCl4⁻ + Me2S", "eV": {"ωB97M-V": -2.61, "PBE0-D3(BJ)": -2.26, "r²SCAN-D4": -1.93, "B2GP-PLYP-D3(BJ)": -2.04}, "agreement": "They agree on its sign, and span 0.68 eV (26% of ωB97M-V's).", "of_which_eV": {"zero-point": -0.1, "spin–orbit": 0.0}, "dissociation_energy_of_TiCl4(SMe2)⁻_into_these_in_ωB97M-V_eV": 0.35}, {"ion pair": "e⁻ + TiCl4(SMe2) → TiCl4⁻ + Me2S⁺ + e⁻", "eV": {"ωB97M-V": 5.96, "PBE0-D3(BJ)": 6.18, "r²SCAN-D4": 6.45, "B2GP-PLYP-D3(BJ)": 6.48}, "agreement": "They agree on its sign, and span 0.52 eV (9% of ωB97M-V's).", "of_which_eV": {"zero-point": -0.14, "spin–orbit": 0.0}}]}], "notes": ["In ωB97M-V the lowest dissociative ionisation here is e⁻ + TiCl4(SMe2) → TiCl4 + Me2S⁺ + 2 e⁻, at 9.06 eV. It's the lowest in the other methods too.", "In ωB97M-V the lowest dissociative attachment here is e⁻ + TiCl4(SMe2) → TiCl4⁻ + Me2S, at -2.61 eV. It's the lowest in the other methods too."]}, "structures": [{"species": "TiCl4(SMe2)", "spin": "singlet", "in_ωB97X-D3(BJ)": {"parts": [{"part": "Ti", "count": 1, "Hirshfeld_charge_e": 0.35}, {"part": "Cl", "count": 2, "distances_Å": {"Ti–Cl": 2.19}, "Hirshfeld_charge_e": -0.15}, {"part": "Cl", "count": 2, "distances_Å": {"Ti–Cl": 2.201}, "Hirshfeld_charge_e": -0.15}, {"part": "SMe2", "count": 1, "distances_Å": {"Ti–S": 2.623}, "Hirshfeld_charge_e": 0.24}], "angles_degrees": {"Cl–Ti–Cl": [98, 117, 121], "Cl–Ti–S": [80, 81, 86, 176]}, "zero_point_energy_eV": 2.301, "atoms_Å": "Ti 0.000 0.000 0.000; Cl 0.775 -1.959 0.598; Cl 1.702 0.624 -1.249; Cl -0.144 0.897 2.002; Cl -1.877 -0.687 -0.923; C 0.152 3.568 -0.209; S -0.923 2.296 -0.870; C -2.423 2.633 0.050; H 1.141 3.424 -0.662; H -0.238 4.556 -0.485; H 0.229 3.473 0.883; H -2.807 3.624 -0.228; H -2.228 2.582 1.130; H -3.154 1.864 -0.230"}}, {"species": "TiCl4(SMe2)⁺", "spin": "doublet", "⟨S²⟩_in_ωB97M-V": 0.75, "starts_relaxed": {"by the learned potential": 22, "by DFT": 3}, "in_ωB97X-D3(BJ)": {"parts": [{"part": "Ti", "count": 1, "Hirshfeld_charge_e": 0.44, "Hirshfeld_spin": 0.01}, {"part": "Cl", "count": 2, "distances_Å": {"Ti–Cl": 2.127}, "Hirshfeld_charge_e": -0.04, "Hirshfeld_spin": 0.0}, {"part": "Cl", "count": 1, "distances_Å": {"Ti–Cl": 2.223}, "Hirshfeld_charge_e": -0.09, "Hirshfeld_spin": 0.1}, {"part": "Cl", "count": 1, "distances_Å": {"Ti–Cl": 2.162}, "Hirshfeld_charge_e": -0.09, "Hirshfeld_spin": 0.0}, {"part": "SMe2", "count": 1, "distances_Å": {"Ti–S": 4.018}, "Hirshfeld_charge_e": 0.81, "Hirshfeld_spin": 0.88}], "angles_degrees": {"Cl–Ti–Cl": [105, 109, 110, 111], "Cl–Ti–S": [45, 61, 118, 130]}, "zero_point_energy_eV": 2.246, "atoms_Å": "Ti 0.000 0.000 0.000; Cl -0.850 -1.796 -0.760; Cl -1.446 0.998 1.363; Cl 0.350 1.412 -1.599; Cl 1.805 -0.391 1.058; C -0.861 4.299 0.456; S -2.220 3.345 -0.164; C -3.513 3.718 0.991; H 0.021 4.056 -0.152; H -1.116 5.367 0.348; H -0.689 4.058 1.515; H -3.785 4.780 0.870; H -3.164 3.536 2.018; H -4.373 3.080 0.750"}}, {"species": "TiCl4(SMe2)⁻", "spin": "doublet", "⟨S²⟩_in_ωB97M-V": 0.75, "starts_relaxed": {"by the learned potential": 22, "by DFT": 3}, "in_ωB97X-D3(BJ)": {"parts": [{"part": "Ti", "count": 1, "Hirshfeld_charge_e": 0.21, "Hirshfeld_spin": 0.9}, {"part": "Cl", "count": 1, "distances_Å": {"Ti–Cl": 2.311}, "Hirshfeld_charge_e": -0.35, "Hirshfeld_spin": 0.03}, {"part": "Cl", "count": 3, "distances_Å": {"Ti–Cl": 2.317}, "Hirshfeld_charge_e": -0.3, "Hirshfeld_spin": 0.01}, {"part": "SMe2", "count": 1, "distances_Å": {"Ti–S": 2.672}, "Hirshfeld_charge_e": 0.06, "Hirshfeld_spin": 0.01}], "angles_degrees": {"Cl–Ti–Cl": [96, 100, 110, 118, 126], "Cl–Ti–S": [79, 80, 85, 174]}, "zero_point_energy_eV": 2.264, "atoms_Å": "Ti 0.000 0.000 0.000; Cl 0.908 -2.045 0.579; Cl 1.785 0.705 -1.298; Cl -0.241 0.956 2.104; Cl -2.069 -0.702 -0.773; C 0.129 3.575 -0.214; S -0.941 2.324 -0.923; C -2.445 2.663 -0.007; H 1.121 3.430 -0.661; H -0.247 4.582 -0.451; H 0.198 3.427 0.873; H -2.822 3.668 -0.250; H -2.251 2.565 1.071; H -3.175 1.902 -0.310"}}], "notes_on_the_results": {"doubts": ["ωB97M-V lies 0.35 eV outside the other functionals' range for e⁻ + TiCl4(SMe2) → TiCl4⁻ + Me2S (and over 0.3 eV for the adiabatic electron affinity and the anion's vertical detachment energy), so the main value is unsure. In smaller compounds of transition metals where it did so, CCSD(T) usually lay towards the others."]}, "run_times": ["ωB97X-D3(BJ) relaxations of a neutral species, with its vibrations, and its single points in four functionals and with spin–orbit coupling, and its ions at that structure, its Hartree–Fock orbitals and its dipole in small fields, in PySCF, 2 runs (13 to 14 atoms): 1,733 to 2,248 s each on 8 vCPUs (AMD EPYC, Intel Xeon).", "search over the ions' shapes, conformers and spins, with the learned potential OrbMol-v2, 4 runs (5 to 14 atoms): 18 to 63 s each on 4 vCPUs (AMD EPYC).", "ωB97X-D3(BJ) relaxations of a cation, with its vibrations, and its single points in four functionals and with spin–orbit coupling, in PySCF, 2 runs (13 to 14 atoms): 552 to 2,051 s each on 8 vCPUs (AMD EPYC).", "ωB97X-D3(BJ) relaxations of an anion, with its vibrations, and its single points in four functionals and with spin–orbit coupling, in PySCF, 3 runs (13 to 14 atoms): 898 to 2,519 s each on 8 vCPUs (AMD EPYC, Intel Xeon).", "search over shapes, conformers and spins, with the learned potential OrbMol-v2 (13 atoms): 25 s on 4 vCPUs (AMD EPYC).", "ωB97X-D3(BJ) relaxations of an anion, with its vibrations, and its single points in four functionals and with spin–orbit coupling, in PySCF, 3 runs (1 to 13 atoms): 13 to 2,551 s each on 4 vCPUs (AMD EPYC, Intel Xeon).", "ωB97X-D3(BJ) relaxations of a neutral species, with its vibrations, and its single points in four functionals and with spin–orbit coupling, and its ions at that structure, its Hartree–Fock orbitals and its dipole in small fields, in PySCF, 3 runs (1 to 9 atoms): 20 to 949 s each on 4 vCPUs (AMD EPYC).", "ωB97X-D3(BJ) relaxations of a cation, with its vibrations, and its single points in four functionals and with spin–orbit coupling, in PySCF, 3 runs (1 to 9 atoms): 14 to 851 s each on 4 vCPUs (AMD EPYC).", "ωB97X-D3(BJ) relaxations of an anion, in PySCF (9 atoms): 109 s on 4 vCPUs (AMD EPYC)."]}